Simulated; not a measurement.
{"formula": "RbCl", "space_group": "Fm-3m", "property": "relaxed structure and ground state", "method": {"name": "r²SCAN", "program": "VASP 6.6.1", "in_general": "The crystal is relaxed with density functional theory in VASP, a plane-wave PAW code, using r²SCAN, a meta-GGA functional, with spin. DFT starts from a learned potential's guess (PET-MAD or PET-OMat) where that lies near the starting structure, and from the starting structure too where the guess goes far. A few collinear magnetic orders are tried wherever a moment survives, and the relaxation keeps the starting symmetry unless such an order lowers it. All this is at 0 K, for perfectly ordered crystals, without zero-point energy, spin–orbit coupling, a Hubbard U or long-range dispersion forces. VASP gives the energies, forces and stresses, and our own optimiser moves the atoms and the cell, with the stress corrected for the finite cutoff."}, "values": {"volume_Å3_per_atom": 36.2, "density_g_per_cm3": 2.77, "formation_energy_eV_per_atom": -2.22, "cohesive_energy_eV_per_atom": 3.23, "band_gap_eV": 5.55, "least_direct_gap_eV": 5.55, "magnetic_order": "none"}, "structure": {"cell": {"a": 6.616}, "sites": [["Rb", "4a", 0, 0, 0], ["Cl", "4b", 0.5, 0.5, 0.5]], "relaxed_in": "r²SCAN", "starting_structure": "a measured one from the Crystallography Open Database", "before_relaxation": {"space_group": "Fm-3m", "cell": {"a": 6.579}, "sites": [["Rb", "4a", 0, 0, 0], ["Cl", "4b", 0.5, 0.5, 0.5]]}}, "measured": ["Measured at an unlisted temperature: a = 6.579 Å (source paper unknown; COD 9009736). That cell is probably in the old kX units, and so may be 0.2% too short. The relaxed volume is 1.7% larger."], "notes_on_the_results": {"notes": ["Relaxed RbCl: space group Fm-3m, 2 atoms in the primitive cell, 36.20 Å³ per atom, 2.77 g/cm³", "Neighbours: Rb has 6 Cl at 3.31 Å [RbCl₆ octahedron]. Cl has 6 Rb at 3.31 Å.", "Formation energy: −2.220 eV per atom, from bcc Rb (space group Im-3m) and Cl₂ molecules.", "Magnetism: no moments survive from a start with parallel spins.", "Band gap (r²SCAN): 5.55 eV, direct, at Γ."]}, "run_times": {"this_calculation": ["VASP, r²SCAN single point (2 atoms, 4×4×4 k-mesh, spin-polarised, light settings): 66 s on 4 vCPUs (AMD EPYC).", "The learned potential PET-OMat, finite-difference Hessian to precondition DFT's relaxation, 2 runs (2 atoms): 9 to 10 s each on 4 vCPUs (AMD EPYC).", "VASP, r²SCAN relaxation, 2 runs (2 atoms, 3 steps): 62 s (4×4×4 k-mesh) and 1.9 min (7×7×7 k-mesh) on 4 vCPUs (AMD EPYC).", "VASP, r²SCAN single point with band energies (2 atoms, 5×5×5 k-mesh, bands at 49 k-points): 37 s on 4 vCPUs (AMD EPYC).", "Together these used 20 vCPU-minutes."]}}